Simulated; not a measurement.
{"formula": "Cu3MnO6", "space_group": "Cmmm", "property": "optical response and colour of a metal", "method": {"name": "r²SCAN+U (U = 3 eV on Cu and 1.7 eV on Mn)", "program": "dft", "known_error": "In our tests on 21 metals, its reflectance near 633 nm missed the measured one by 4 percentage points in the median, but by 19 to 28 in copper, TiN and AuAl₂, and in an earlier test by 38 in VN."}, "notes": ["The spectrum is that of independent particles, without local fields or spin–orbit coupling. The free electrons' damping isn't calculated, but taken as 0.1 eV. The transitions between bands are smeared by 0.1 eV, and their lifetimes, which would smooth peaks and dips, are left out.", "A reflectance is a flat surface's at normal incidence, and the colour is that of its mirror reflection in daylight. They and ε are means over polarisations. The film is free-standing and has that mean ε, and the sunlight is AM1.5G. The sphere is far smaller than the wavelength, and a value for a range is a mean over photon energy. The dip is the lowest clear local minimum from 390 to 750 nm, and its place is only rough.", "r²SCAN+U puts the filled d bands of Cu too high, so any transitions from them begin too low, in a true metal by some tenths of an eV. These are the figures of the magnetic order that is given, and can change much with that order. The plasma energy and colour can be far off if the moments are false.", "The lowest plasmon is taken as the first energy at which ε₁ rises through zero with an ε₂ under 2, or under 5 if that zero is sharp. The strongest peak of energy loss can lie far higher.", "The remaining notes are on the crystal's structure and ground state.", "r²SCAN+U can choose the wrong magnetic order, or give one to a crystal that really has none."], "caution": "The crystal's structure or ground state is in some doubt; see the notes after the results.", "structure": {"cell": {"a": 6.947, "b": 9.611, "c": 2.968}, "sites": [["Cu", "2a", 0, 0, 0], ["Cu", "4f", 0.25, 0.25, 0.5], ["Mn", "2b", 0.5, 0, 0], ["O", "4j", 0, 0.3665, 0.5], ["O", "8p", 0.1917, 0.1267, 0]], "relaxed_in": "r²SCAN+U (U = 3 eV on Cu and 1.7 eV on Mn)", "starting_structure": "a calculated one from the Alexandria database"}, "values": {"unscreened_plasma_energy_of_free_electrons_eV": 1.56, "least_unscreened_plasma_energy_over_polarisations_eV": 0.68, "polarisation_of_plasmon_and_onset": "along a", "lowest_plasmon_eV": 6.32, "interband_onset_eV": null, "reflectance_percent": {"450 nm": 40, "550 nm": 38, "633 nm": 37, "650 nm": 37}, "permittivity_at_633_nm": {"ε1": 6.6, "ε2": 11}, "dip_in_reflectance": {"wavelength_nm": 630, "reflectance_percent": 37}, "interband_ε2": {"0.5 eV": 1.5, "0.75 eV": 5.5, "1 eV": 9.9, "1.25 eV": 9.8, "1.5 eV": 14, "2 eV": 11, "3 eV": 9.5, "5 eV": 3.3}, "colour_CIELAB": {"L*": 68, "a*": 0, "b*": -3, "C*": 3}, "sunlight_absorbed_by_an_opaque_piece_percent": 61, "daylight_through_a_10_nm_film_percent": 36, "width_of_hyperbolic_range_eV": 0.07, "absorption_of_a_small_sphere_in_water_um2_per_um3": {"400 to 700 nm": 17, "700 to 1350 nm": 5.0}, "mean_interband_ε2_from_800_to_2500_nm": 8.3}, "ground_state": {"method": "r²SCAN+U", "program": "dft", "energy_above_hull_meV_per_atom": 162, "magnetic_order": "ferrimagnetic", "kind_of_order_is_decided_in_this_method": false}, "notes_on_the_results": {"notes": ["The free electrons' plasma energy is 1.56 eV (2.1 along a, 0.7 along b and 1.6 along c). The plasmon is given for light polarised along a, where the crystal conducts best. That polarisation's ε₁ first rises through zero at 0.46 eV, but with an ε₂ of 6.6 that is too damped to count as a plasmon. The lowest zero that is sharp, or has little loss, is the plasmon at 6.32 eV. By axis, the lowest plasmons are: 6.32 eV (a zero at 0.46 eV is too damped) along a, 7.77 eV (a zero at 4.36 eV is too damped) along b and none under 8 eV (a zero at 0.46 eV is too damped) along c.", "Up to 8 eV, the mean ε₂ of the transitions between bands has local peaks of 13 at 1.5 eV and 2.5 at 7.3 eV. For light polarised along a, the ε₂ of the transitions between bands is already over 1 at 0.3 eV, the lowest energy that is looked at, so no onset is given. A clear window, in which it stays under 1 just above the plasmon, is looked for only where the plasmon lies under 5 eV.", "At 633 nm, by axis, ε is 3.3 + 9.4i along a, 9.0 + 15i along b and 7.6 + 8.0i along c. Depending on the polarisation, it reflects 36% along a, 43% along b and 33% along c, a contrast of 11 points by the unrounded values.", "The absorption of a small sphere of it in water has no strong, clear peak between 0.5 and 5 eV, but rises to 84 μm² per μm³ by 5 eV. The sphere's plasmon needs ε₁ near −3.5 and a small ε₂.", "From 0.3 eV, the lowest energy that is looked at, to 0.37 eV the crystal is hyperbolic: ε₁ is negative for one polarisation and positive for another, and in both larger in size than ε₂. The loss matters least at 0.30 eV, where ε is −23 + 17i along a, 10 + 7.2i along b and −14 + 10i along c. Its upper end is set by the negative ε₁, and just beyond it ε is −5.3 + 5.4i along c.", "The remaining notes are on the crystal's structure and ground state.", "The crystal comes out as a metal with its U, which suits insulators: a U favours moments, and an order of charges or orbitals that would open a gap can be missed."]}, "run_times": {"this_property": ["r²SCAN+U single point with independent-particle optics (10 atoms, 882 k-points, 441-point k-mesh for the optics, 95 bands, k·p interpolation between the k-points, spin-polarised): 36 s on 16 vCPUs (AMD EPYC)."]}}